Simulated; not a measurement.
{"formula": "CaRh2Sb2", "space_group": "P4/nmm", "property": "orbital make-up of the electronic states", "method": {"name": "r²SCAN, with Löwdin's projections of the states", "program": "our DFT code", "known_error": "In our tests on 61 crystals, our DFT code and VASP agreed within 0.05 eV on a centre and 1 point on a share nine times in ten, but another choice of orbitals often changes a share by 10 to 60% of itself, and typically moves a centre by 0.1 eV, or by 0.3 for an early metal's d and 0.7 for a metal's p."}, "notes": ["Our DFT code projects the states on free atoms' orbitals, made orthogonal by Löwdin's method, and our own script averages over energy, so counts and shares are approximate.", "A shell's centre is the mean energy of the middle 80% of its filled states, over all its element's atoms, and its marks are the means around their 10% and 90% points. Its count includes its share of the bonds, so a formally empty shell has one too.", "Energies are from the Fermi level, and states are counted down to −12 eV, or −17 for Sb 5s and Sb 5p. A shell may have gaps between its marks, so its centre is a mean and needn't be a level. Weight in a distant band can pull a mark far out, and the centre too.", "Densities of states are of both spins, and are converged to about 5%, except beside narrow peaks and in dips. Those at the Fermi level are averaged over about 0.1 eV, so beside a steep edge they take in its tail.", "The rest of the states lies in shells that aren't named, such as most elements' outer s, or in no orbital, as between the atoms. Most metals' empty p shells aren't projected on, so their neighbours' counts and shares take in part of that weight.", "The empty d shell of Ca is projected on for the shares, and not for the counts.", "The d shell of Ca is wide enough to take in part of the neighbours' states, so its weight at the Fermi level can be too high.", "These states are calculated without spin–orbit coupling, which would split Sb 5p."], "caution": "The crystal's structure or ground state is in some doubt; see the notes after the results.", "structure": {"origin_choice": 2, "cell": {"a": 4.48, "c": 10.608}, "sites": [["Ca", "2c", 0.25, 0.25, 0.2459], ["Rh", "2a", 0.75, 0.25, 0], ["Rh", "2c", 0.25, 0.25, 0.6266], ["Sb", "2b", 0.75, 0.25, 0.5], ["Sb", "2c", 0.25, 0.25, 0.8697]], "relaxed_in": "r²SCAN", "starting_structure": "a calculated one, made by putting other elements into a structure from the Materials Project or the Crystallography Open Database and relaxing it with the learned potential PET-OMat"}, "values": {"filled_shells": {"Rh 4d": {"electrons_per_atom": 8.6, "centre_eV": -2.73, "lower_mark_eV": -4.7, "upper_mark_eV": -1.2}, "Sb 5s": {"electrons_per_atom": 1.6, "centre_eV": -10.24, "lower_mark_eV": -11.7, "upper_mark_eV": -5.4}, "Sb 5p": {"electrons_per_atom": 3.5, "centre_eV": -3.91, "lower_mark_eV": -6.0, "upper_mark_eV": -0.8}}, "states_at_the_fermi_level_per_eV_per_atom": 0.51, "mean_states_per_eV_per_atom_in_ranges_from_the_fermi_level": {"−1.5 to 0 eV": 0.56, "−0.3 to 0 eV": 0.52, "0 to 0.3 eV": 0.57, "0 to 1.5 eV": 0.44}, "shares_at_the_fermi_level_percent": {"Rh 4d": 48, "Sb 5p": 28, "Ca 3d": 12, "Sb 5s": 5, "the rest": 7}, "states_at_the_fermi_level_per_eV_per_atom_of_its_element": {"Ca 3d": 0.31, "Rh 4d": 0.61, "Sb 5s": 0.058, "Sb 5p": 0.36}}, "ground_state": {"method": "r²SCAN", "program": "our DFT code", "energy_above_hull_meV_per_atom": 44, "magnetic_order": "antiferromagnetic", "kind_of_order_is_decided_in_this_method": false}, "notes_on_the_results": {"notes": ["Within 1.5 eV of the Fermi level the density of states, per eV and atom and averaged over about 0.1 eV, is highest (0.78) at the lower end of that range. Within 1.5 eV of the Fermi level it is lowest (0.26) at +1.00 eV.", "The remaining notes are on the crystal's structure and ground state.", "The magnetic order is undecided, since the lowest states are too close to rank with confidence. DFT often gives a metal weak moments that the real one lacks, so this one's may not be real."]}, "run_times": {"this_property": ["Our DFT code, r²SCAN single point with density of states, 2 runs (20 atoms, 192 k-points, 900-point k-mesh for the density of states, spin-polarised): 97 s to 1.9 min each on 16 vCPUs (AMD EPYC).", "Of these, the runs added for the analysis of the shells (methods run: r²SCAN) used 30 vCPU-minutes.", "Of these, the runs added for the analysis of the Fermi level (methods run: r²SCAN) used 26 vCPU-minutes.", "A calculation may also rest on runs that weren't added for it."]}}